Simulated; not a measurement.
{"series": "the step X–H + H′₂ → X–H′ + HH′ (X is the site's own atom), at the dangling bonds in a stack of HfSiO₄ on Si(001)", "what_changes": "the site", "about": "These values are gathered from the members' own records, and the series may have further members that aren't given here. A pair of members is compared in the methods that have both. The methods disagree on it if two put it in opposite orders, each by more than any stated margin, and it's otherwise too close to tell if one is within that margin. Signs are counted likewise. A percentage is null where the mean size is within the margin. Agreement between methods doesn't show that they're right.", "quantities": [{"quantity": "the barrier from the start, in eV", "methods_and_checks": ["Plane-wave PAW DFT, with waves that fade out about a cutoff of 510 eV and end at 561, the one k-point (¼, ¼, ¼) and 0.01 eV of Gaussian smearing. A learned potential proposed each route, and r²SCAN and HSE06 each relaxed its ends and its elastic band, unless a member's note says otherwise. The other hybrids are single points on HSE06's path, and the other functionals on r²SCAN's. Each member has its own lowest route, so the partner atoms can differ, as well as what the series changes. A route has a start and an end. Each is this route's own local minimum, with the reactants or the products side by side, and their lowest form can lie well under it. Against 10 measured activation energies of H₂'s reaction with dangling bonds and of the H's loss, with zero-point terms, HSE06 was 0.35 eV off on average (16% of their size). That missed our marks, but beat predicting no change between like cases. The others' mean misses were: HISS 0.36 eV (17%), r²SCAN 0.39 eV (18%). At the Si and Ge of a channel, its barriers counted from H₂ in the gas were on average 0.33 eV too low (21%), and its energies to free an H atom 0.48 eV too high (18%). Some of the measured barriers count from H₂ dissolved in the oxide, which could move that first error by 0.1 eV (6%) either way. Those are all in Si, SiGe, SiC or SiO₂, and no other material's, passivant's or step's energy was checked."], "members": [{"member": "a dangling bond on Si, backed by three Si, at H114, 0.6 Å into the Si from interface 1, the upper (001) face of Si under HfSiO₄", "HSE06": 1.57, "HISS": 1.77, "r²SCAN": 1.6, "r²SCAN+rVV10": 1.55, "RPBE": 1.46}, {"member": "a dangling bond on Si, backed by three Si, at H126, 0.5 Å into the Si from interface 2, the lower (001) face of Si under HfSiO₄", "HSE06": 2.45, "HISS": 2.64, "r²SCAN": 2.44, "r²SCAN+rVV10": 2.44, "RPBE": 2.28}, {"member": "a dangling bond on Si, backed by two Si and one O, at H108, 0.7 Å into the Si from interface 1, the upper (001) face of Si under HfSiO₄", "note": "In r²SCAN another route's end, with the products placed otherwise, lies 0.16 eV under this one's, so the barrier from there is that much higher. The two paths differ in whether Hf178–H235 changes, so some of the functionals' spread may come from that.", "HSE06": 2.07, "HISS": 2.24, "r²SCAN": 2.13, "r²SCAN+rVV10": 2.14, "RPBE": 2.02}, {"member": "a dangling bond on Si, backed by two Si and one O, at H120, 0.6 Å into the Si from interface 2, the lower (001) face of Si under HfSiO₄", "HSE06": 2.02, "HISS": 2.21, "r²SCAN": 2.04, "r²SCAN+rVV10": 2.04, "RPBE": 1.9}], "agreement": {"margin": 0.05, "all methods": {"on_each_member's_sign": {"agree": 4, "disagree": 0}, "on_each_pair's_order": {"agree": 5, "disagree": 0, "too_close_to_tell": 1}}, "HISS against HSE06": {"on_each_member's_sign": {"agree": 4, "disagree": 0}, "on_each_pair's_order": {"agree": 5, "disagree": 0, "too_close_to_tell": 1}, "mean_difference": 0.188, "mean_absolute_difference_as_percent_of_the_mean_size": 9.2, "mean_absolute_difference_in_changes_between_members_as_percent_of_their_mean_size": 3.3}, "r²SCAN against HSE06": {"on_each_member's_sign": {"agree": 4, "disagree": 0}, "on_each_pair's_order": {"agree": 5, "disagree": 0, "too_close_to_tell": 1}, "mean_difference": 0.025, "mean_absolute_difference_as_percent_of_the_mean_size": 1.5, "mean_absolute_difference_in_changes_between_members_as_percent_of_their_mean_size": 8.2}, "r²SCAN+rVV10 against HSE06": {"on_each_member's_sign": {"agree": 4, "disagree": 0}, "on_each_pair's_order": {"agree": 5, "disagree": 0, "too_close_to_tell": 1}, "mean_difference": 0.015, "mean_absolute_difference_as_percent_of_the_mean_size": 1.5, "mean_absolute_difference_in_changes_between_members_as_percent_of_their_mean_size": 11.2}, "RPBE against HSE06": {"on_each_member's_sign": {"agree": 4, "disagree": 0}, "on_each_pair's_order": {"agree": 5, "disagree": 0, "too_close_to_tell": 1}, "mean_difference": -0.113, "mean_absolute_difference_as_percent_of_the_mean_size": 5.5, "mean_absolute_difference_in_changes_between_members_as_percent_of_their_mean_size": 13.8}}}, {"quantity": "the reverse barrier, in eV", "methods_and_checks": ["Plane-wave PAW DFT, with waves that fade out about a cutoff of 510 eV and end at 561, the one k-point (¼, ¼, ¼) and 0.01 eV of Gaussian smearing. A learned potential proposed each route, and r²SCAN and HSE06 each relaxed its ends and its elastic band, unless a member's note says otherwise. The other hybrids are single points on HSE06's path, and the other functionals on r²SCAN's. Each member has its own lowest route, so the partner atoms can differ, as well as what the series changes. A route has a start and an end. Each is this route's own local minimum, with the reactants or the products side by side, and their lowest form can lie well under it. Against 10 measured activation energies of H₂'s reaction with dangling bonds and of the H's loss, with zero-point terms, HSE06 was 0.35 eV off on average (16% of their size). That missed our marks, but beat predicting no change between like cases. The others' mean misses were: HISS 0.36 eV (17%), r²SCAN 0.39 eV (18%). At the Si and Ge of a channel, its barriers counted from H₂ in the gas were on average 0.33 eV too low (21%), and its energies to free an H atom 0.48 eV too high (18%). Some of the measured barriers count from H₂ dissolved in the oxide, which could move that first error by 0.1 eV (6%) either way. Those are all in Si, SiGe, SiC or SiO₂, and no other material's, passivant's or step's energy was checked."], "members": [{"member": "a dangling bond on Si, backed by three Si, at H114, 0.6 Å into the Si from interface 1, the upper (001) face of Si under HfSiO₄", "HSE06": 1.57, "HISS": 1.77, "r²SCAN": 1.6, "r²SCAN+rVV10": 1.55, "RPBE": 1.46}, {"member": "a dangling bond on Si, backed by three Si, at H126, 0.5 Å into the Si from interface 2, the lower (001) face of Si under HfSiO₄", "HSE06": 2.48, "HISS": 2.67, "r²SCAN": 2.45, "r²SCAN+rVV10": 2.45, "RPBE": 2.34}, {"member": "a dangling bond on Si, backed by two Si and one O, at H108, 0.7 Å into the Si from interface 1, the upper (001) face of Si under HfSiO₄", "note": "In r²SCAN another route's end, with the products placed otherwise, lies 0.16 eV under this one's, so the barrier from there is that much higher. The two paths differ in whether Hf178–H235 changes, so some of the functionals' spread may come from that.", "HSE06": 1.91, "HISS": 2.09, "r²SCAN": 1.96, "r²SCAN+rVV10": 1.98, "RPBE": 1.82}, {"member": "a dangling bond on Si, backed by two Si and one O, at H120, 0.6 Å into the Si from interface 2, the lower (001) face of Si under HfSiO₄", "HSE06": 2.03, "HISS": 2.2, "r²SCAN": 2.04, "r²SCAN+rVV10": 2.04, "RPBE": 1.99}], "agreement": {"margin": 0.05, "all methods": {"on_each_member's_sign": {"agree": 4, "disagree": 0}, "on_each_pair's_order": {"agree": 6, "disagree": 0}}, "HISS against HSE06": {"on_each_member's_sign": {"agree": 4, "disagree": 0}, "on_each_pair's_order": {"agree": 6, "disagree": 0}, "mean_difference": 0.185, "mean_absolute_difference_as_percent_of_the_mean_size": 9.3, "mean_absolute_difference_in_changes_between_members_as_percent_of_their_mean_size": 3.5}, "r²SCAN against HSE06": {"on_each_member's_sign": {"agree": 4, "disagree": 0}, "on_each_pair's_order": {"agree": 6, "disagree": 0}, "mean_difference": 0.015, "mean_absolute_difference_as_percent_of_the_mean_size": 1.5, "mean_absolute_difference_in_changes_between_members_as_percent_of_their_mean_size": 9.1}, "r²SCAN+rVV10 against HSE06": {"on_each_member's_sign": {"agree": 4, "disagree": 0}, "on_each_pair's_order": {"agree": 6, "disagree": 0}, "mean_difference": 0.0075, "mean_absolute_difference_as_percent_of_the_mean_size": 1.6, "mean_absolute_difference_in_changes_between_members_as_percent_of_their_mean_size": 11.6}, "RPBE against HSE06": {"on_each_member's_sign": {"agree": 4, "disagree": 0}, "on_each_pair's_order": {"agree": 6, "disagree": 0}, "mean_difference": -0.095, "mean_absolute_difference_as_percent_of_the_mean_size": 4.8, "mean_absolute_difference_in_changes_between_members_as_percent_of_their_mean_size": 11.2}}}, {"quantity": "the reaction energy, in eV", "methods_and_checks": ["Plane-wave PAW DFT, with waves that fade out about a cutoff of 510 eV and end at 561, the one k-point (¼, ¼, ¼) and 0.01 eV of Gaussian smearing. A learned potential proposed each route, and r²SCAN and HSE06 each relaxed its ends and its elastic band, unless a member's note says otherwise. The other hybrids are single points on HSE06's path, and the other functionals on r²SCAN's. Each member has its own lowest route, so the partner atoms can differ, as well as what the series changes. A route has a start and an end. Each is this route's own local minimum, with the reactants or the products side by side, and their lowest form can lie well under it. Against 10 measured activation energies of H₂'s reaction with dangling bonds and of the H's loss, with zero-point terms, HSE06 was 0.35 eV off on average (16% of their size). That missed our marks, but beat predicting no change between like cases. The others' mean misses were: HISS 0.36 eV (17%), r²SCAN 0.39 eV (18%). At the Si and Ge of a channel, its barriers counted from H₂ in the gas were on average 0.33 eV too low (21%), and its energies to free an H atom 0.48 eV too high (18%). Some of the measured barriers count from H₂ dissolved in the oxide, which could move that first error by 0.1 eV (6%) either way. Those are all in Si, SiGe, SiC or SiO₂, and no other material's, passivant's or step's energy was checked."], "members": [{"member": "a dangling bond on Si, backed by three Si, at H114, 0.6 Å into the Si from interface 1, the upper (001) face of Si under HfSiO₄", "HSE06": 0.0, "HISS": 0.0, "r²SCAN": 0.0, "r²SCAN+rVV10": 0.0, "RPBE": 0.0}, {"member": "a dangling bond on Si, backed by three Si, at H126, 0.5 Å into the Si from interface 2, the lower (001) face of Si under HfSiO₄", "HSE06": -0.04, "HISS": -0.03, "r²SCAN": -0.02, "r²SCAN+rVV10": -0.01, "RPBE": -0.06}, {"member": "a dangling bond on Si, backed by two Si and one O, at H108, 0.7 Å into the Si from interface 1, the upper (001) face of Si under HfSiO₄", "note": "In r²SCAN another route's end, with the products placed otherwise, lies 0.16 eV under this one's, so the barrier from there is that much higher. The two paths differ in whether Hf178–H235 changes, so some of the functionals' spread may come from that.", "HSE06": 0.16, "HISS": 0.15, "r²SCAN": 0.16, "r²SCAN+rVV10": 0.17, "RPBE": 0.21}, {"member": "a dangling bond on Si, backed by two Si and one O, at H120, 0.6 Å into the Si from interface 2, the lower (001) face of Si under HfSiO₄", "HSE06": -0.01, "HISS": 0.01, "r²SCAN": -0.01, "r²SCAN+rVV10": -0.01, "RPBE": -0.09}], "agreement": {"margin": 0.05, "all methods": {"on_each_member's_sign": {"agree": 1, "disagree": 0, "too_close_to_tell": 3}, "on_each_pair's_order": {"agree": 3, "disagree": 0, "too_close_to_tell": 3}}, "HISS against HSE06": {"on_each_member's_sign": {"agree": 1, "disagree": 0, "too_close_to_tell": 3}, "on_each_pair's_order": {"agree": 3, "disagree": 0, "too_close_to_tell": 3}, "mean_difference": 0.005, "mean_absolute_difference_as_percent_of_the_mean_size": 19.0, "mean_absolute_difference_in_changes_between_members_as_percent_of_their_mean_size": 16.4}, "r²SCAN against HSE06": {"on_each_member's_sign": {"agree": 1, "disagree": 0, "too_close_to_tell": 3}, "on_each_pair's_order": {"agree": 3, "disagree": 0, "too_close_to_tell": 3}, "mean_difference": 0.005, "mean_absolute_difference_as_percent_of_the_mean_size": 9.5, "mean_absolute_difference_in_changes_between_members_as_percent_of_their_mean_size": 9.8}, "r²SCAN+rVV10 against HSE06": {"on_each_member's_sign": {"agree": 1, "disagree": 0, "too_close_to_tell": 3}, "on_each_pair's_order": {"agree": 3, "disagree": 0, "too_close_to_tell": 3}, "mean_difference": 0.01, "mean_absolute_difference_as_percent_of_the_mean_size": 19.0, "mean_absolute_difference_in_changes_between_members_as_percent_of_their_mean_size": 16.4}, "RPBE against HSE06": {"on_each_member's_sign": {"agree": 1, "disagree": 0, "too_close_to_tell": 3}, "on_each_pair's_order": {"agree": 3, "disagree": 0, "too_close_to_tell": 3}, "mean_difference": -0.0125, "mean_absolute_difference_as_percent_of_the_mean_size": 71.4, "mean_absolute_difference_in_changes_between_members_as_percent_of_their_mean_size": 67.2}}}, {"quantity": "the top's height over the separated reactants, with the site neutral, any molecule in the gas and any carrier at the band edge of Si, in eV", "methods_and_checks": ["Plane-wave PAW DFT, with waves that fade out about a cutoff of 510 eV and end at 561, the one k-point (¼, ¼, ¼) and 0.01 eV of Gaussian smearing. A learned potential proposed each route, and r²SCAN and HSE06 each relaxed its ends and its elastic band, unless a member's note says otherwise. The other hybrids are single points on HSE06's path, and the other functionals on r²SCAN's. Each member has its own lowest route, so the partner atoms can differ, as well as what the series changes. A route has a start and an end. Each is this route's own local minimum, with the reactants or the products side by side, and their lowest form can lie well under it. Against 10 measured activation energies of H₂'s reaction with dangling bonds and of the H's loss, with zero-point terms, HSE06 was 0.35 eV off on average (16% of their size). That missed our marks, but beat predicting no change between like cases. The others' mean misses were: HISS 0.36 eV (17%), r²SCAN 0.39 eV (18%). At the Si and Ge of a channel, its barriers counted from H₂ in the gas were on average 0.33 eV too low (21%), and its energies to free an H atom 0.48 eV too high (18%). Some of the measured barriers count from H₂ dissolved in the oxide, which could move that first error by 0.1 eV (6%) either way. Those are all in Si, SiGe, SiC or SiO₂, and no other material's, passivant's or step's energy was checked."], "members": [{"member": "a dangling bond on Si, backed by three Si, at H114, 0.6 Å into the Si from interface 1, the upper (001) face of Si under HfSiO₄", "HSE06": 1.78, "HISS": 1.93, "r²SCAN": 1.73, "r²SCAN+rVV10": 1.57, "RPBE": 1.93}, {"member": "a dangling bond on Si, backed by three Si, at H126, 0.5 Å into the Si from interface 2, the lower (001) face of Si under HfSiO₄", "HSE06": 2.68, "HISS": 2.83, "r²SCAN": 2.6, "r²SCAN+rVV10": 2.49, "RPBE": 2.77}, {"member": "a dangling bond on Si, backed by two Si and one O, at H108, 0.7 Å into the Si from interface 1, the upper (001) face of Si under HfSiO₄", "note": "In r²SCAN another route's end, with the products placed otherwise, lies 0.16 eV under this one's, so the barrier from there is that much higher. The two paths differ in whether Hf178–H235 changes, so some of the functionals' spread may come from that.", "HSE06": 2.34, "HISS": 2.47, "r²SCAN": 2.33, "r²SCAN+rVV10": 2.24, "RPBE": 2.54}, {"member": "a dangling bond on Si, backed by two Si and one O, at H120, 0.6 Å into the Si from interface 2, the lower (001) face of Si under HfSiO₄", "HSE06": 2.25, "HISS": 2.37, "r²SCAN": 2.19, "r²SCAN+rVV10": 2.08, "RPBE": 2.47}], "agreement": {"margin": 0.05, "all methods": {"on_each_member's_sign": {"agree": 4, "disagree": 0}, "on_each_pair's_order": {"agree": 6, "disagree": 0}}, "HISS against HSE06": {"on_each_member's_sign": {"agree": 4, "disagree": 0}, "on_each_pair's_order": {"agree": 6, "disagree": 0}, "mean_difference": 0.138, "mean_absolute_difference_as_percent_of_the_mean_size": 6.1, "mean_absolute_difference_in_changes_between_members_as_percent_of_their_mean_size": 3.9}, "r²SCAN against HSE06": {"on_each_member's_sign": {"agree": 4, "disagree": 0}, "on_each_pair's_order": {"agree": 6, "disagree": 0}, "mean_difference": -0.05, "mean_absolute_difference_as_percent_of_the_mean_size": 2.2, "mean_absolute_difference_in_changes_between_members_as_percent_of_their_mean_size": 7.9}, "r²SCAN+rVV10 against HSE06": {"on_each_member's_sign": {"agree": 4, "disagree": 0}, "on_each_pair's_order": {"agree": 6, "disagree": 0}, "mean_difference": -0.167, "mean_absolute_difference_as_percent_of_the_mean_size": 7.4, "mean_absolute_difference_in_changes_between_members_as_percent_of_their_mean_size": 12.5}, "RPBE against HSE06": {"on_each_member's_sign": {"agree": 4, "disagree": 0}, "on_each_pair's_order": {"agree": 6, "disagree": 0}, "mean_difference": 0.165, "mean_absolute_difference_as_percent_of_the_mean_size": 7.3, "mean_absolute_difference_in_changes_between_members_as_percent_of_their_mean_size": 15.8}}}]}